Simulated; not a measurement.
{"formula": "C8H16CuN2O5", "space_group": "Pmmn", "property": "orbital make-up of the electronic states", "method": {"name": "r²SCAN+rVV10, with Löwdin's projections of the states", "program": "our DFT code", "known_error": "In our tests on 61 crystals, our DFT code and VASP agreed within 0.05 eV on a centre and 1 point on a share nine times in ten, but another choice of orbitals often changes a share by 10 to 60% of itself, and typically moves a centre by 0.1 eV, or by 0.3 for an early metal's d and 0.7 for a metal's p."}, "notes": ["Our DFT code projects the states on free atoms' orbitals, made orthogonal by Löwdin's method, and our own script averages over energy, so counts and shares are approximate.", "A shell's centre is the mean energy of the middle 80% of its filled states, over all its element's atoms, and its marks are the means around their 10% and 90% points. Its count includes its share of the bonds, so a formally empty shell has one too.", "Energies are from the valence-band top, and states are counted down to −12 eV. A shell may have gaps between its marks, so its centre is a mean and needn't be a level. Weight in a distant band can pull a mark far out, and the centre too.", "The shares of the highest filled and the lowest empty state are means over any states that are degenerate with them. Those within 0.3 eV can differ, since a flatter band nearby can outweigh that state.", "The rest of the states lies in shells that aren't named, such as most elements' outer s, or in no orbital, as between the atoms. Most metals' empty p shells aren't projected on, so their neighbours' counts and shares take in part of that weight.", "The remaining notes are on the crystal's structure and ground state.", "r²SCAN binds monovalent Cu in oxides too weakly against divalent Cu and the metal, by about 0.1 eV for each Cu atom in our test against measurement. So it makes Cu₂O unstable against CuO and Cu, though the real one is stable.", "Without a U, the gap in r²SCAN+rVV10 of a compound with moments on an open d shell can be several times too narrow.", "r²SCAN+rVV10 can choose the wrong magnetic order, or give one to a crystal that really has none."], "caution": "Some of these results are doubtful; see the notes after them.", "structure": {"origin_choice": 2, "cell": {"a": 6.731, "b": 11.787, "c": 6.244}, "sites": [["N", "4f", 0.5583, 0.25, 0.1601], ["H", "4e", 0.25, 0.1833, 0.7184], ["H", "4e", 0.25, 0.5644, 0.3576], ["H", "8g", 0.0731, 0.6497, 0.1134], ["H", "8g", 0.0807, 0.5732, 0.8707], ["H", "8g", 0.0749, 0.6751, 0.5381], ["Cu", "2a", 0.25, 0.25, 0.1666], ["C", "4e", 0.25, 0.0282, 0.3859], ["C", "4f", 0.6348, 0.25, 0.3821], ["C", "8g", 0.1353, 0.6483, 0.9523], ["O", "2a", 0.25, 0.25, 0.8126], ["O", "4e", 0.25, 0.0613, 0.5744], ["O", "4e", 0.25, 0.0855, 0.2143]], "relaxed_in": "r²SCAN+rVV10", "starting_structure": "a measured one from the Crystallography Open Database"}, "values": {"filled_shells": {"N 2p": {"electrons_per_atom": 3.3, "centre_eV": -5.33, "lower_mark_eV": -9.9, "upper_mark_eV": -1.4}, "H 1s": {"electrons_per_atom": 0.7, "centre_eV": -5.97, "lower_mark_eV": -10.2, "upper_mark_eV": -2.7}, "Cu 3d": {"electrons_per_atom": 9.3, "centre_eV": -1.95, "lower_mark_eV": -4.1, "upper_mark_eV": -0.6}, "C 2p": {"electrons_per_atom": 2.7, "centre_eV": -5.88, "lower_mark_eV": -9.2, "upper_mark_eV": -3.0}, "O 2p": {"electrons_per_atom": 4.8, "centre_eV": -4.03, "lower_mark_eV": -8.1, "upper_mark_eV": -1.4}}, "shares_within_0.3_eV_of_the_valence_band_top_percent": {"N 2p": 29, "Cu 3d": 27, "O 2p": 17, "C 2p": 12, "H 1s": 6, "the rest": 8}, "shares_within_0.3_eV_of_the_conduction_band_bottom_percent": {"Cu 3d": 57, "N 2p": 17, "O 2p": 10, "C 2p": 5, "H 1s": 4, "the rest": 8}, "shares_of_the_highest_filled_state_percent": {"N 2p": 31, "Cu 3d": 23, "O 2p": 17, "C 2p": 14, "H 1s": 6, "the rest": 8}, "shares_of_the_lowest_empty_state_percent": {"Cu 3d": 58, "N 2p": 16, "O 2p": 9, "H 1s": 5, "C 2p": 4, "the rest": 8}}, "ground_state": {"method": "r²SCAN+rVV10", "program": "our DFT code", "energy_above_hull_meV_per_atom": 181, "magnetic_order": "antiferromagnetic"}, "notes_on_the_results": {"notes": ["What a shell has below the lowest energy that is counted, as in the 2s bands of N, O and F, is left out, so its count can be short. That limit may run through a band here, so the marks and centres of H 1s may depend on it.", "The remaining notes are on the crystal's structure and ground state.", "Its volume ends 6% smaller than in the measured structure from which it began. The calculation leaves out thermal and zero-point expansion."]}, "run_times": {"this_property": ["Our DFT code, r²SCAN+rVV10 single point with density of states (128 atoms, 36 k-points, 225-point k-mesh for the density of states, spin-polarised): 11 min on 16 vCPUs (AMD EPYC)."]}}